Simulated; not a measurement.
{"formula": "SrLaAgS3", "space_group": "Cmcm", "property": "band gap under pressure", "method": {"name": "r²SCAN+rVV10, from cells of slightly less and more volume with the shape and atoms relaxed, at 0 K", "program": "dft", "known_error": "In our tests of r²SCAN on nine mostly stiff crystals without moments, the gap's dE/d ln V was on average 1.0 eV from the measured one and its dE/dP 7 meV per GPa, though a soft crystal's error per GPa can be many times that."}, "notes": ["The remaining notes are on the crystal's structure and ground state.", "r²SCAN+rVV10 puts Cu's and Ag's filled d levels too high, so such a compound's gap is typically 0.6 to 1.1 eV too narrow, and can close."], "caution": "Some of these results are doubtful; see the notes after them.", "values": {"gap_slope_with_pressure_meV_per_GPa": -17.4, "gap_slope_with_log_volume_eV": 0.9, "least_direct_gap_slope_with_log_volume_eV": 0.12, "hydrostatic_bulk_modulus_GPa": 51.4}, "structure": {"cell": {"a": 4.14, "b": 13.256, "c": 10.737}, "sites": [["Ag", "4c", 0, 0.4768, 0.25], ["Sr", "4c", 0, 0.7522, 0.25], ["La", "4a", 0, 0, 0], ["S", "4c", 0, 0.0903, 0.25], ["S", "8f", 0, 0.3571, 0.0689]], "relaxed_in": "r²SCAN+rVV10", "starting_structure": "a calculated one from the Open Quantum Materials Database"}, "ground_state": {"method": "r²SCAN+rVV10", "program": "dft", "energy_above_hull_meV_per_atom": 44, "band_gap_eV": 2.23, "magnetic_order": "none"}, "notes_on_the_results": {"notes": ["With 2% less and more volume (steps of 0.02 in ln V), and the shape and atoms relaxed, the pressure changes by +1.07 and −0.98 GPa, which is a bulk modulus of 51.4 GPa. Each 1% of volume changes a by 0.22%, b by 0.41% and c by 0.37%.", "The r²SCAN+rVV10 gap changes by −19 meV when squeezed and by +17 meV when stretched, so dE/d ln V is 0.90 eV and dE/dP is −17.4 meV per GPa.", "The least direct gap changes by −3 meV when squeezed and by +2 meV when stretched, so its dE/d ln V is 0.12 eV and its dE/dP is −2.3 meV per GPa.", "In this method a strain lowers the structure's energy, so it is mechanically unstable, and these results are for it with its symmetry kept.", "A slope of under 1 eV in the volume is within the method's error, so even its sign is unsure."]}, "run_times": {"this_property": ["r²SCAN+rVV10 relaxation in a fixed cell, 6 runs (12 atoms, 144 k-points): from 14 s (1 step) to 35 s (4 steps) on 16 vCPUs (Intel Xeon), summing to 2.3 min.", "r²SCAN+rVV10 single point with band energies, 3 runs (12 atoms, 48 k-points, bands at 32 k-points): 18 s each on 4 vCPUs (Intel Xeon), summing to 54 s.", "Together these used 40 vCPU-minutes."]}}